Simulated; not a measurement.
{"formula": "Ti3Fe2In", "space_group": "P4/mmm", "property": "optical response and colour of a metal", "method": {"name": "r²SCAN", "program": "dft", "known_error": "In our tests on 21 metals, its reflectance near 633 nm missed the measured one by 4 percentage points in the median, but by 19 to 28 in copper, TiN and AuAl₂, and in an earlier test by 38 in VN."}, "notes": ["The spectrum is that of independent particles, without local fields or spin–orbit coupling. The free electrons' damping isn't calculated, but taken as 0.1 eV. The transitions between bands are smeared by 0.1 eV, and their lifetimes, which would smooth peaks and dips, are left out.", "A reflectance is a flat surface's at normal incidence, and the colour is that of its mirror reflection in daylight. They and ε are means over polarisations. The film is free-standing and has that mean ε, and the sunlight is AM1.5G. The sphere is far smaller than the wavelength, and a value for a range is a mean over photon energy. The dip is the lowest clear local minimum from 390 to 750 nm, and its place is only rough.", "These are the figures of the magnetic order that is given, and can change much with that order. The plasma energy and colour can be far off if the moments are false.", "The lowest plasmon is taken as the first energy at which ε₁ rises through zero with an ε₂ under 2, or under 5 if that zero is sharp. The strongest peak of energy loss can lie far higher. Over 8 eV ε₁ often grazes zero, so the plasmon can be many eV wide, and another zero could have counted. Its energy hasn't been tested against measurement.", "The remaining notes are on the crystal's structure and ground state.", "r²SCAN puts the magnetic metals Cr, Fe and Co too low in energy beside many of their compounds, so one that has been made can seem unstable, most of all where that element is among its competing phases.", "r²SCAN can give a metal moments that are too large, or that the real one lacks, and can choose the wrong order."], "caution": "The crystal's structure or ground state is in some doubt; see the notes after the results.", "values": {"unscreened_plasma_energy_of_free_electrons_eV": 3.83, "least_unscreened_plasma_energy_over_polarisations_eV": 3.09, "polarisation_of_plasmon_and_onset": "across c", "lowest_plasmon_eV": 14.26, "interband_onset_eV": null, "reflectance_percent": {"450 nm": 47, "550 nm": 52, "633 nm": 55, "650 nm": 56}, "permittivity_at_633_nm": {"ε1": 1.9, "ε2": 24}, "dip_in_reflectance": {"wavelength_nm": 440, "reflectance_percent": 47}, "interband_ε2": {"0.5 eV": 47, "0.75 eV": 30, "1 eV": 25, "1.25 eV": 24, "1.5 eV": 28, "2 eV": 23, "3 eV": 18, "5 eV": 11}, "colour_CIELAB": {"L*": 77, "a*": 1, "b*": 4, "C*": 5}, "sunlight_absorbed_by_an_opaque_piece_percent": 45, "daylight_through_a_10_nm_film_percent": 22, "width_of_hyperbolic_range_eV": 0.0, "absorption_of_a_small_sphere_in_water_um2_per_um3": {"400 to 700 nm": 12, "700 to 1350 nm": 4.7}, "mean_interband_ε2_from_800_to_2500_nm": 29}, "structure": {"cell": {"a": 3.077, "c": 9.799}, "sites": [["Ti", "1a", 0, 0, 0], ["Ti", "2g", 0, 0, 0.2939], ["Fe", "2h", 0.5, 0.5, 0.1566], ["In", "1d", 0.5, 0.5, 0.5]], "relaxed_in": "r²SCAN", "starting_structure": "a guess, made by putting other elements into a known structure and scaling its cell"}, "ground_state": {"method": "r²SCAN", "program": "dft", "energy_above_hull_meV_per_atom": 26, "magnetic_order": "ferrimagnetic", "kind_of_order_is_decided_in_this_method": false}, "notes_on_the_results": {"notes": ["The free electrons' plasma energy is 3.83 eV (4.2 across c and 3.1 along c). The plasmon is given for light polarised across c, where the crystal conducts best. That polarisation's ε₁ first rises through zero at 1.05 eV, but with an ε₂ of 23 that is too damped to count as a plasmon. The lowest zero that is sharp, or has little loss, is the plasmon at 14.26 eV.", "For light polarised across c, the ε₂ of the transitions between bands is already over 1 at 0.3 eV, the lowest energy that is looked at, so no onset is given. A clear window, in which it stays under 1 just above the plasmon, is looked for only where the plasmon lies under 5 eV.", "At 633 nm, depending on the polarisation, it reflects 54% across c and 58% along c, a contrast of 4 points.", "The absorption of a small sphere of it in water has no strong, clear peak between 0.5 and 5 eV, but rises to 51 μm² per μm³ by 5 eV. The sphere's plasmon needs ε₁ near −3.5 and a small ε₂.", "From 0.59 eV to 1.04 eV, ε₁ is negative for one polarisation and positive for another. But to count as hyperbolic it has to be larger in size than ε₂ in both, and no such range is 0.05 eV wide. Within that stretch it comes nearest at 0.83 eV, where ε is −8.0 + 29i across c and 9.3 + 34i along c.", "The remaining notes are on the crystal's structure and ground state.", "The magnetic order is undecided, since the lowest states are too close to rank with confidence."]}, "run_times": {"this_property": ["r²SCAN single point with independent-particle optics (6 atoms, 1,024 k-points, 98 bands, k·p interpolation between the k-points, spin-polarised): 3.0 min on 4 vCPUs (AMD EPYC)."]}}